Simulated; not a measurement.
{"formula": "SrGa2Se4", "space_group": "Cccm", "property": "Bader charges", "method": {"name": "r²SCAN+rVV10, with Bader's analysis of the density", "program": "our DFT code", "known_error": "In our tests on over 100 crystals, our DFT code's and VASP's mean charges of an element differed by 0.01 e in the median, and by about 0.3 e at most, in perchlorates, where our DFT code's match a calculation with all the electrons."}, "notes": ["A Bader charge is not an oxidation state: in a salt it's usually smaller, and in an alloy it also counts how the atoms share the space.", "Our own script averages the atoms' charges, and gives any maximum of the density on a bond between two like atoms of a non-metal or metalloid to those atoms.", "The remaining notes are on the crystal's structure and ground state.", "The gap in r²SCAN+rVV10 is typically 20 to 30% too narrow, by our tests."], "caution": "The crystal's structure or ground state is in some doubt; see the notes after the results.", "structure": {"cell": {"a": 6.26, "b": 10.871, "c": 10.921}, "sites": [["Sr", "4a", 0, 0, 0.25], ["Ga", "8l", 0.0013, 0.2605, 0], ["Se", "8k", 0.25, 0.25, 0.1693], ["Se", "8l", 0.2352, 0.9189, 0]], "relaxed_in": "r²SCAN+rVV10", "starting_structure": "a calculated one from the Materials Project"}, "values": {"mean_charges_e": {"Sr": 1.56, "Ga": 1.08, "Se": -0.93}, "mean_basin_volumes_Å3": {"Sr": 20.0, "Ga": 13.7, "Se": 34.0}}, "ground_state": {"method": "r²SCAN+rVV10", "program": "our DFT code", "energy_above_hull_meV_per_atom": 5, "magnetic_order": "none"}, "notes_on_the_results": {"notes": ["The remaining notes are on the crystal's structure and ground state.", "The crystal lies 5 meV per atom above another structure of this formula, one from OQMD in space group Fddd."]}, "run_times": {"this_property": ["Our DFT code, r²SCAN+rVV10 single point with Bader charges (14 atoms, 108 k-points): 30 s on 4 vCPUs (AMD EPYC)."]}}